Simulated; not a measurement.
{"formula": "MgZr4Co2In4", "space_group": "P2/m", "property": "Bader charges", "method": {"name": "r²SCAN, with Bader's analysis of the density", "program": "our DFT code", "known_error": "In our tests on over 100 crystals, our DFT code's and VASP's mean charges of an element differed by 0.01 e in the median, and by about 0.3 e at most, in perchlorates, where our DFT code's match a calculation with all the electrons."}, "notes": ["Sites are numbered by element in the order of the structure's list, and are given only where an element's atoms differ by 0.05 e or more.", "A Bader charge is not an oxidation state: in a salt it's usually smaller, and in an alloy it also counts how the atoms share the space.", "Our own script averages the atoms' charges, and gives any maximum of the density on a bond between two like atoms of a non-metal or metalloid to those atoms.", "Electrons between the atoms, as in an electride, count as an atom's unless the density has a maximum there.", "The remaining notes are on the crystal's structure and ground state.", "r²SCAN puts the magnetic metals Cr, Fe and Co too low in energy beside many of their compounds, so one that has been made can seem unstable, most of all where that element is among its competing phases.", "r²SCAN can give a metal moments that are too large, or that the real one lacks, and can choose the wrong order."], "structure": {"cell": {"a": 7.592, "b": 3.27, "c": 9.023, "beta": 92.75}, "sites": [["Mg", "1a", 0, 0, 0], ["Zr", "2n", 0.2949, 0.5, 0.5628], ["Zr", "2n", 0.328, 0.5, 0.1583], ["Co", "2m", 0.4296, 0, 0.3671], ["In", "2m", 0.0464, 0, 0.3275], ["In", "2m", 0.3328, 0, 0.8613]], "relaxed_in": "r²SCAN", "starting_structure": "a calculated one, made by putting other elements into a structure from the Materials Project or the Crystallography Open Database and relaxing it with the learned potential PET-OMat"}, "values": {"mean_charges_e": {"Mg": 1.3, "Zr": 1.22, "Co": -1.31, "In": -0.89}, "charges_of_unlike_sites_e": {"Zr1": 1.36, "Zr2": 1.09, "In1": -0.84, "In2": -0.95}, "mean_basin_volumes_Å3": {"Mg": 9.1, "Zr": 16.8, "Co": 17.2, "In": 28.3}}, "ground_state": {"method": "r²SCAN", "program": "our DFT code", "energy_above_hull_meV_per_atom": 39, "magnetic_order": "ferrimagnetic"}, "run_times": {"this_property": ["Our DFT code, r²SCAN single point with Bader charges (22 atoms, 208 k-points, spin-polarised): 3.5 min on 16 vCPUs (AMD EPYC)."]}}